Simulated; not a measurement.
{"series": "A free film of polar orthorhombic (Pca2₁) ZrO2 with (001) faces, 2 layers of cations thick, bare", "what_changes": "the strain", "about": "These values are gathered from the members' own records, and the series may have further members that aren't given here. A pair of members is compared in the methods that have both. The methods disagree on it if two put it in opposite orders, each by more than any stated margin, and it's otherwise too close to tell if one is within that margin. Signs are counted likewise. A percentage is null where the mean size is within the margin. Agreement between methods doesn't show that they're right.", "quantities": [{"quantity": "the film's energy over the compound's usual crystal, in meV per cation", "methods_and_checks": ["Single points, in VASP unless another code is named, on r²SCAN+rVV10 structures that the learned potential PET-MAD searched, at 0 K with static nuclei. One-shot HSE06 is HSE06's energy and levels on r²SCAN+rVV10's orbitals, without self-consistency. r²SCAN+rVV10's bare surface energies, as means over Wulff shapes, against 17 measured on oxides, nearly all by calorimetry on powders: 28% off on average (our mark is 25%), and 7 are too large in size; the changes between them are 79% off (mark 50%), and 37 of 49 go the right way. This missed our marks. The measurements disagree too: monoclinic ZrO2 has 3.45 J/m² by its heat of solution (Radha et al., 2009), and 1.93 by that of adsorbing water (Drazin and Castro, 2015). r²SCAN+rVV10's shifts of the outer atoms, against 18 from diffraction on TiO2, Al2O3, MgO and ZnO: 64% off on average (our mark is 40%), and 12 are too large in size; 16 of 18 have the right sign. This missed our marks. A search with twice the effort, from another seed, found a lower form, by over 0.02 J/m², in 0 of 40 bare films that keep their phase. The largest gain was 0.00 J/m², or 0% of their mean surface energy. The records give the forms so found, but a film with no such start may have missed as much."], "members": [{"member": "at its crystal's own lattice", "note": "It has left its phase, as it was cut.", "r²SCAN+rVV10": 1333.7, "r²SCAN": 1148.5, "PBEsol": 1106.5, "LDA": 1330.9, "one-shot HSE06": 1033.1, "HSE06": 1034.3}, {"member": "with its lattice free", "note": "It has left its phase, as it was cut. DFT relaxed no start in that phase.", "r²SCAN+rVV10": 853.5, "r²SCAN": 683.8, "PBEsol": 639.5, "LDA": 830.7, "one-shot HSE06": 568.2, "HSE06": 571.0}], "agreement": {"margin": 8.0, "all methods": {"on_each_member's_sign": {"agree": 2, "disagree": 0}, "on_each_pair's_order": {"agree": 1, "disagree": 0}}, "r²SCAN against r²SCAN+rVV10": {"on_each_member's_sign": {"agree": 2, "disagree": 0}, "on_each_pair's_order": {"agree": 1, "disagree": 0}, "mean_difference": -177.0, "mean_absolute_difference_as_percent_of_the_mean_size": 16.2, "mean_absolute_difference_in_changes_between_members_as_percent_of_their_mean_size": 3.2}, "PBEsol against r²SCAN+rVV10": {"on_each_member's_sign": {"agree": 2, "disagree": 0}, "on_each_pair's_order": {"agree": 1, "disagree": 0}, "mean_difference": -221.0, "mean_absolute_difference_as_percent_of_the_mean_size": 20.2, "mean_absolute_difference_in_changes_between_members_as_percent_of_their_mean_size": 2.7}, "LDA against r²SCAN+rVV10": {"on_each_member's_sign": {"agree": 2, "disagree": 0}, "on_each_pair's_order": {"agree": 1, "disagree": 0}, "mean_difference": -12.8, "mean_absolute_difference_as_percent_of_the_mean_size": 1.2, "mean_absolute_difference_in_changes_between_members_as_percent_of_their_mean_size": 4.2}, "one-shot HSE06 against r²SCAN+rVV10": {"on_each_member's_sign": {"agree": 2, "disagree": 0}, "on_each_pair's_order": {"agree": 1, "disagree": 0}, "mean_difference": -293.0, "mean_absolute_difference_as_percent_of_the_mean_size": 26.8, "mean_absolute_difference_in_changes_between_members_as_percent_of_their_mean_size": 3.2}, "HSE06 against r²SCAN+rVV10": {"on_each_member's_sign": {"agree": 2, "disagree": 0}, "on_each_pair's_order": {"agree": 1, "disagree": 0}, "mean_difference": -291.0, "mean_absolute_difference_as_percent_of_the_mean_size": 26.6, "mean_absolute_difference_in_changes_between_members_as_percent_of_their_mean_size": 3.5}}}, {"quantity": "the film's gap, in eV", "methods_and_checks": ["Single points, in VASP unless another code is named, on r²SCAN+rVV10 structures that the learned potential PET-MAD searched, at 0 K with static nuclei. One-shot HSE06 is HSE06's energy and levels on r²SCAN+rVV10's orbitals, without self-consistency. The crystals' ionisation energies in HSE06, one-shot or self-consistent, against 9 from photoemission on oxides and GaN: 7% off on average (our mark is 10%), and 3 are too large in size; the changes between them are 71% off (mark 50%), and 24 of 27 go the right way. This missed our marks. A search with twice the effort, from another seed, found a lower form, by over 0.02 J/m², in 0 of 40 bare films that keep their phase. The largest gain was 0.00 J/m², or 0% of their mean surface energy. The records give the forms so found, but a film with no such start may have missed as much. One-shot gaps are wider than self-consistent ones by 10% in TiO2, 32% in CeO2, and within 5% of them in our other compounds that had both."], "members": [{"member": "at its crystal's own lattice", "note": "It has left its phase, as it was cut.", "r²SCAN+rVV10": 4.41, "one-shot HSE06": 5.62, "HSE06": 5.51}, {"member": "with its lattice free", "note": "It has left its phase, as it was cut. DFT relaxed no start in that phase.", "r²SCAN+rVV10": 5.08, "one-shot HSE06": 6.34, "HSE06": 6.22}], "agreement": {"margin": 0.05, "all methods": {"on_each_member's_sign": {"agree": 2, "disagree": 0}, "on_each_pair's_order": {"agree": 1, "disagree": 0}}, "one-shot HSE06 against r²SCAN+rVV10": {"on_each_member's_sign": {"agree": 2, "disagree": 0}, "on_each_pair's_order": {"agree": 1, "disagree": 0}, "mean_difference": 1.23, "mean_absolute_difference_as_percent_of_the_mean_size": 26.0, "mean_absolute_difference_in_changes_between_members_as_percent_of_their_mean_size": 7.5}, "HSE06 against r²SCAN+rVV10": {"on_each_member's_sign": {"agree": 2, "disagree": 0}, "on_each_pair's_order": {"agree": 1, "disagree": 0}, "mean_difference": 1.12, "mean_absolute_difference_as_percent_of_the_mean_size": 23.6, "mean_absolute_difference_in_changes_between_members_as_percent_of_their_mean_size": 6.0}}}, {"quantity": "the vacuum's level beside the polarisation's negative face, over that beside its positive one, in eV", "methods_and_checks": ["Single points, in VASP unless another code is named, on r²SCAN+rVV10 structures that the learned potential PET-MAD searched, at 0 K with static nuclei. One-shot HSE06 is HSE06's energy and levels on r²SCAN+rVV10's orbitals, without self-consistency. It hasn't been checked against measurements. A search with twice the effort, from another seed, found a lower form, by over 0.02 J/m², in 0 of 40 bare films that keep their phase. The largest gain was 0.00 J/m², or 0% of their mean surface energy. The records give the forms so found, but a film with no such start may have missed as much."], "members": [{"member": "at its crystal's own lattice", "note": "It has left its phase, as it was cut.", "r²SCAN+rVV10": 0.0, "r²SCAN": 0.0, "PBEsol": 0.0, "LDA": 0.0}, {"member": "with its lattice free", "note": "It has left its phase, as it was cut. DFT relaxed no start in that phase.", "r²SCAN+rVV10": 0.0, "r²SCAN": 0.0, "PBEsol": 0.0, "LDA": 0.0}], "agreement": {"margin": 0.05, "all methods": {"on_each_member's_sign": {"agree": 0, "disagree": 0, "too_close_to_tell": 2}, "on_each_pair's_order": {"agree": 0, "disagree": 0, "too_close_to_tell": 1}}, "r²SCAN against r²SCAN+rVV10": {"on_each_member's_sign": {"agree": 0, "disagree": 0, "too_close_to_tell": 2}, "on_each_pair's_order": {"agree": 0, "disagree": 0, "too_close_to_tell": 1}, "mean_difference": 0.0, "mean_absolute_difference_as_percent_of_the_mean_size": null, "mean_absolute_difference_in_changes_between_members_as_percent_of_their_mean_size": null}, "PBEsol against r²SCAN+rVV10": {"on_each_member's_sign": {"agree": 0, "disagree": 0, "too_close_to_tell": 2}, "on_each_pair's_order": {"agree": 0, "disagree": 0, "too_close_to_tell": 1}, "mean_difference": 0.0, "mean_absolute_difference_as_percent_of_the_mean_size": null, "mean_absolute_difference_in_changes_between_members_as_percent_of_their_mean_size": null}, "LDA against r²SCAN+rVV10": {"on_each_member's_sign": {"agree": 0, "disagree": 0, "too_close_to_tell": 2}, "on_each_pair's_order": {"agree": 0, "disagree": 0, "too_close_to_tell": 1}, "mean_difference": 0.0, "mean_absolute_difference_as_percent_of_the_mean_size": null, "mean_absolute_difference_in_changes_between_members_as_percent_of_their_mean_size": null}}}]}